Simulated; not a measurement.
{"formula": "CaNiZn", "space_group": "C2/m", "property": "electric field gradients and quadrupole couplings", "method": {"name": "r²SCAN", "program": "our DFT code", "known_error": "In our tests on 74 crystals, 83 quadrupole couplings of various elements lay typically 10% from the measured ones, and within 25% four times in five, though small ones can be far off."}, "notes": ["The gradients are for atoms at rest. Vzz is the tensor's principal value of largest size. A coupling is the size of eQVzz/h, for the isotope's tabulated quadrupole moment Q (Stone, IAEA, INDC(NDS)-0833, 2021).", "The gradient at Ni is less sure than the known error says. In our repeats of gradients over 0.3 × 10²¹ V/m² that passed our other checks, our DFT code's and VASP's sizes differed by over a quarter at 17 of 48 sites of Ni and 12 of 44 of Ir, against 4% of all others."], "caution": "Some of these results are doubtful; see the notes after them.", "values": {"sites": {"Ca": {"Vzz_1e21_V_per_m2": -2.56, "asymmetry": 0.1, "isotope": "43Ca", "quadrupole_coupling_size_MHz": 2.53, "highest_NQR_line_MHz": 0.541}, "Ni": {"Vzz_1e21_V_per_m2": 2.4, "asymmetry": 0.48, "isotope": "61Ni", "quadrupole_coupling_size_MHz": 9.41, "highest_NQR_line_MHz": 4.88}, "Zn": {"Vzz_1e21_V_per_m2": 7.1, "asymmetry": 0.13, "Vzz_axis": "at 82° to its shortest bond (to Ni)", "isotope": "67Zn", "quadrupole_coupling_size_MHz": 20.9, "highest_NQR_line_MHz": 6.26}}}, "structure": {"cell": {"a": 11.184, "b": 4.07, "c": 5.332, "beta": 106.69}, "sites": [["Ca", "4i", 0.1158, 0, 0.3028], ["Ni", "4i", 0.2169, 0, 0.8841], ["Zn", "4i", 0.3985, 0, 0.2662]], "relaxed_in": "r²SCAN", "starting_structure": "a calculated one from the Alexandria database"}, "ground_state": {"method": "r²SCAN", "program": "our DFT code", "energy_above_hull_meV_per_atom": 16, "magnetic_order": "none"}, "notes_on_the_results": {"notes": ["At Ca and Ni, a coarser mesh of k-points may change the gradient by up to a quarter, or by 0.04 × 10²¹ V/m² where it is small."]}, "run_times": {"this_property": ["Our DFT code, r²SCAN single point with electric field gradients, 2 runs (6 atoms): 11 s (1,764 k-points) and 16 s (3,456 k-points) on 16 vCPUs (AMD EPYC)."]}}